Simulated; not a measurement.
{"formula": "Ba2InHfO6", "space_group": "Fm-3m", "property": "magnetic ordering temperature, exchange couplings and magnons", "method": {"name": "r²SCAN linear response, with a classical Monte Carlo", "program": "The DFT code and UppASD 6.0.2"}, "notes": ["These values belong to the calculated collinear order, which may well not be the real one, and another order would have others.", "The spins are turned slightly, with all the electrons free to relax, and the energy is mapped on E = −Σ J e·e over pairs of unit vectors, so a positive J favours parallel spins.", "The Curie–Weiss temperature is much rougher than an ordering temperature, and can have the wrong sign where couplings compete.", "A coupling's neighbours are the number of such pairs that an atom of its first site has, on average.", "The values leave out spin–orbit coupling.", "The remaining notes are on the crystal's structure and ground state.", "r²SCAN can give a metal moments that are too large, or that the real one lacks, and can choose the wrong order."], "caution": "Some of these results are doubtful; see the notes after them.", "values": {"curie_temperature_K": 143, "mean_field_temperature_K": 175, "curie_weiss_temperature_K": 175, "model_keeps_the_order": true, "magnon_bandwidth_meV": 719, "mean_spins_with_what_they_induce_μB": {"O": 0.17}, "chief_couplings": [{"pair": "O–O", "distance_Å": 2.92, "neighbours": 4, "J_meV": 4.17}, {"pair": "O–O", "distance_Å": 3.03, "neighbours": 4, "J_meV": 3.06}, {"pair": "O–O", "distance_Å": 4.13, "neighbours": 1, "J_meV": 4.24}, {"pair": "O–O", "distance_Å": 4.29, "neighbours": 1, "J_meV": 3.5}, {"pair": "O–O", "distance_Å": 5.16, "neighbours": 16, "J_meV": -0.52}, {"pair": "O–O", "distance_Å": 5.96, "neighbours": 8, "J_meV": 1.23}, {"pair": "O–O", "distance_Å": 5.96, "neighbours": 4, "J_meV": 0.19}, {"pair": "O–O", "distance_Å": 8.88, "neighbours": 4, "J_meV": 0.77}]}, "structure": {"cell": {"a": 8.423}, "sites": [["Ba", "8c", 0.25, 0.25, 0.25], ["In", "4a", 0, 0, 0], ["Hf", "4b", 0.5, 0.5, 0.5], ["O", "24e", 0.2547, 0, 0]], "relaxed_in": "r²SCAN", "starting_structure": "a calculated one from the Alexandria database"}, "ground_state": {"method": "r²SCAN", "program": "dft", "energy_above_hull_meV_per_atom": 67, "magnetic_order": "ferromagnetic"}, "notes_on_the_results": {"notes": ["No d or f shell in it has a moment of over 0.25 μB, so the model takes the atoms with the largest moments for its spins. Such moments needn't act as rigid spins, so its temperatures may be far off.", "An oxide or a halide without a gap is often a false metal, whose couplings can be far from the real crystal's.", "In this calculation it is a metal.", "All of one atom's couplings add up to: O +45.2 meV. The model fades them out between 12 and 24 Å, and each sum is of the faded ones, though the chief couplings are given whole.", "In the model this order is stable against every small turn, so no spiral, canting or other order lies lower.", "Moments this small change their size as they turn, which the model leaves out, so the temperatures may be wrong by a factor of two or more.", "The magnons are from linear spin-wave theory without anisotropy, and the stiffness D of ħω = Dq² is 1370 meV Å². That is an exchange stiffness A of 3.7 pJ/m. But the long waves depend too much on distant couplings for that to be given as a value. The higher magnons would be broadened by the electrons' spin flips. The model holds these small moments at a fixed size, so its magnons may be far off.", "The response is on a k-mesh of 729 points, with a smearing of 0.1 eV.", "A metal's distant couplings converge slowly. In our test on 142 metals of up to 16 atoms, by the force theorem, a k-mesh 1.5 times as fine, with the couplings faded out by 36 Å, changed the mean-field temperature by a median 1%. It changed those stiffnesses and magnon speeds that we would give as values by a median 3%, and one in ten by over 14%, and it reversed the order's stability against small turns in 9 of the metals.", "The remaining notes are on the crystal's structure and ground state.", "The crystal's carriers and moments are those of holes in its anions' p bands. A functional without exact exchange spreads such holes too far, and so can a hybrid on the same symmetric structure. A real crystal would probably trap them, on single anions or in bonds between two, and not be a magnetic metal."]}, "run_times": {"this_property": ["r²SCAN single point (10 atoms, 5×5×5 k-mesh, spin-polarised, light settings): 8 s on 4 vCPUs (AMD EPYC).", "r²SCAN single point with exchange couplings (10 atoms, 9×9×9 k-mesh, spin-polarised): 12 min on 4 vCPUs (Intel Xeon).", "UppASD, classical Heisenberg Monte Carlo temperature scan with the model's ground state and spin waves (6 spins and 6,882 couplings per cell, supercells of some thousands of spins): 5.4 min on 4 vCPUs (AMD EPYC).", "Together these used 72 vCPU-minutes."]}}